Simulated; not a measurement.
{"step": "HCOOH* → COOH* + H*", "covered_by": "(MeCp)*, 3 in the cell, or 1.9 a nm²", "abbreviations": {"MeCp": "methylcyclopentadienyl, C6H7"}, "face": "Ru(0001)", "about": "Part of a network of reactions for the thermal atomic layer deposition of Ru on itself. The slab was cut from the crystal at rev-vdW-DF2's lattice (a = 2.711, c = 4.276 Å), and is 6.4 Å thick, with its lowest 50% of atoms held. In rev-vdW-DF2's tests of this slab with Cl, CO and an adatom, a finer k-mesh than the energies' moved an energy of adsorption by up to 0.01 eV (0.5%), a wider cell (where the site was the same) by 0.01 eV (0.6%), and more held layers by 0.07 eV (3.3%), where the percentages are of those energies' mean size.", "method": "Plane-wave PAW DFT in our DFT code. rev-vdW-DF2 made the structures and vibrations, from starts that learned potentials proposed, and r²SCAN+rVV10, optB88-vdW and RPBE are single points on those structures. optB88-vdW is close kin to rev-vdW-DF2, so their agreement shows little. RPBE has no dispersion, so it binds large fragments too weakly, to the slab and to each other. A star marks what is adsorbed. Energies are electronic, with no zero-point energy unless they say so. PET-MAD ran with D3 dispersion. The slab is Ru100, with its lowest 50 atoms held, in a cell of 1.59 nm² by 22.5 Å, with a dipole correction. Its k-mesh is 2×2 shifted for structures and 3×3 shifted for energies, which are extrapolated from a Gaussian smearing of 0.2 eV. Each energy had a search for lower electronic states. rev-vdW-DF2's also tested for a magnet, and the other methods have spin only where it found one. In a bond or a structure the slab's atoms are marked (s) and the layer's (l), and z is from the slab's highest atom under the layer alone. Atoms count as bonded within 1.22 times the sum of their covalent radii plus 0.1 Å, and hollows of different stacking aren't told apart. Wavenumbers are with the slab held still, so by the reduced mass the stretch of a bond to one of its atoms is too low, by up to about half where that atom is much the lighter. The layer is held still too, so the stretch of a heavy atom's bond to one of its light atoms can be several times too low. The layer's copies are spectators, and whatever the equation names is added to them. Every structure has that same count, which stay whole on the slab but are arranged anew, and its energy is taken against the layer alone, as its own search arranged it, which needn't be the lowest way. What is added can squeeze the spectators into the rest of a small cell, which can cost more than on a wide face at this coverage. Only a metal atom that is added, bare or in a complex, may bond to spectators, and not if one of its ligands is their like. Any other bond to one counts as another species, and so as another step. Whether such a layer would form, or last at a process's temperature, isn't tested here. Each reactant and product is at its lowest found, in a cell of its own with the whole layer.", "the_layer_alone_in_rev-vdW-DF2": {"copies_by_their_bonds": {"C to 1 Ru (×5)": 2, "C to 1 Ru (×4); C to 2 Ru": 1}}, "search": "The learned potential PET-MAD began 18 scans and 40 guesses with the bonds half made, tried tops in 64 further arrangements of the spectators, and refined the lowest. DFT tried 3 of its lowest paths, and a lower one may exist. Moves between sites, of the spectators too, are taken to be faster than the step.", "known_errors": ["Against 15 barriers of small molecules on Ru, Rh, Ir and NiAl, derived from measurements (three are those of functionals that match molecular beams, one of them RPBE), the mean absolute error was 0.41 eV (46% of the mean size) in rev-vdW-DF2, 0.50 (55%) in r²SCAN+rVV10, 0.35 (39%) in optB88-vdW and 0.16 (18%) in RPBE. On average rev-vdW-DF2 put the 7 from the gas 0.56 eV (77%) too low, the 5 splittings on the surface 0.29 eV (31%) too low and the 3 recombinations 0.28 eV (22%) too high. In rev-vdW-DF2, 29 differences between them of over 0.2 eV (0.87 on average) were 58% off, and 86% had the right sign. So rev-vdW-DF2 missed our pass mark (0.2 eV and 25%, with differences under 50% off and 85% right in sign). RPBE met it. Trends between faces are barely tested. No measured case had a halogen, a precursor or a large ligand, or was on Mo or a silicide.", "That check is of clean faces. Among spectators only two values were checked, water's binding among O on Ru and CO's barrier to burning among O on Rh (with 0.44 of a layer, against the measured 0.5), and the mean absolute error was 0.18 eV (20% of the mean size) in rev-vdW-DF2, 0.33 (37%) in r²SCAN+rVV10, 0.18 (21%) in optB88-vdW and 0.27 (30%) in RPBE. These are too few for a pass.", "A lower arrangement may exist. A fragment that is no step's reactant has seldom had such a start.", "Of 161 random states and tops on covered faces, a search twice as long from another seed found one lower by over 0.1 eV for 29 (18%), by 1.12 eV at most, and only a higher one for 25. It found one for 1 of the 2 that had none.", "In 14 random cases with no spin in the narrower cells, VASP's r²SCAN+rVV10 gave the saddles' heights over their two ends within 0.008 eV of this program's on average (1.0% of their mean size), and 0.04 eV at worst."], "outcome": "The top is a saddle that was converged on DFT's forces, with a negative curvature along its mode. DFT relaxations from its two sides gave the structures before and after it. Those could stop at 0.05 eV/Å, so either may be a shelf and no true minimum.", "top_above_the_reactants_eV": {"covered": {"rev-vdW-DF2": 0.22, "r²SCAN+rVV10": 0.06, "optB88-vdW": 0.33, "RPBE": 0.53, "range": "0.47 eV, 165% of their mean size (0.27 eV without RPBE)"}, "clean": {"rev-vdW-DF2": 0.22, "r²SCAN+rVV10": 0.06, "optB88-vdW": 0.34, "RPBE": 0.55}}, "top_above_the_free_molecule_eV": {"covered": {"rev-vdW-DF2": -0.59, "r²SCAN+rVV10": -0.92, "optB88-vdW": -0.53, "RPBE": 0.5, "range": "1.42 eV, 224% of their mean size (0.39 eV without RPBE)", "signs": "differ, but only by RPBE's"}, "clean": {"rev-vdW-DF2": -0.62, "r²SCAN+rVV10": -0.96, "optB88-vdW": -0.52, "RPBE": 0.36}}, "top_above_the_products_eV": {"covered": {"rev-vdW-DF2": 1.2, "r²SCAN+rVV10": 1.19, "optB88-vdW": 1.19, "RPBE": 1.17, "range": "0.03 eV, 3% of their mean size (0.01 eV without RPBE)"}, "clean": {"rev-vdW-DF2": 0.96, "r²SCAN+rVV10": 0.91, "optB88-vdW": 0.98, "RPBE": 1.09}}, "reaction_energy_eV": {"covered": {"rev-vdW-DF2": -0.98, "r²SCAN+rVV10": -1.13, "optB88-vdW": -0.86, "RPBE": -0.64, "range": "0.49 eV, 54% of their mean size (0.27 eV without RPBE)", "signs": "agree"}, "clean": {"rev-vdW-DF2": -0.73, "r²SCAN+rVV10": -0.86, "optB88-vdW": -0.64, "RPBE": -0.55}}, "rise_of_the_top_from_the_clean_face_eV": {"rev-vdW-DF2": 0.03, "r²SCAN+rVV10": 0.04, "optB88-vdW": -0.01, "RPBE": 0.14, "range": "0.15 eV, of values near zero (0.05 eV without RPBE)", "signs": "too near zero to tell"}, "rates": {"about": "By transition-state theory, at kT/h over the highest in free energy of the top and the two sides, with no tunnelling, diffusion or count of equivalent paths. Where two fragments meet, a constant is per site, and is to be multiplied by both coverages. The adsorbate's atoms vibrate harmonically on a rigid slab, with imaginary modes and those under 50 cm⁻¹ raised to that, which understates the entropy of what is loosely bound. They leave out the layer's own vibrations and the entropy of its arrangements.", "°C": [200, 300, 400], "forward": {"rev-vdW-DF2_zero_point_change_to_the_top_eV": -0.12, "rev-vdW-DF2_prefactor_over_the_top_at_300_°C_per_s": "1.6e+12", "log10_rate_constant_per_s": {"rev-vdW-DF2": [11.1, 11.3, 11.5], "r²SCAN+rVV10": [12.8, 12.8, 12.7], "optB88-vdW": [9.9, 10.4, 10.7], "RPBE": [7.8, 8.6, 9.2], "range": [5.0, 4.2, 3.5], "range_without_RPBE": [2.9, 2.4, 2.0]}}, "backward": {"rev-vdW-DF2_zero_point_change_to_the_top_eV": -0.04, "rev-vdW-DF2_prefactor_over_the_top_at_300_°C_per_s": "6.4e+12", "log10_rate_constant_per_s": {"rev-vdW-DF2": [0.4, 2.6, 4.2], "r²SCAN+rVV10": [0.5, 2.7, 4.2], "optB88-vdW": [0.5, 2.7, 4.2], "RPBE": [0.7, 2.9, 4.4], "range": [0.3, 0.3, 0.2], "range_without_RPBE": [0.1, 0.1, 0.0]}}, "from_the_gas": {"about": "Of an ideal gas that is trapped at every collision, and then either leaves or takes this step, on 15 sites a nm². It assumes a free way to where the path begins, which may be a ready hole in the layer, so the real chance may be orders of magnitude lower.", "collisions_per_site_and_s_at_10_Pa": [12000.0, 11000.0, 10000.0], "log10_chance_per_collision_if_the_way_in_is_free": {"rev-vdW-DF2": [0.0, 0.0, -0.1], "r²SCAN+rVV10": [0.0, 0.0, 0.0], "optB88-vdW": [0.0, 0.0, -0.1], "RPBE": [-8.8, -7.9, -7.3], "range": [8.8, 7.9, 7.3], "range_without_RPBE": [0.0, 0.0, 0.1]}}}, "in_rev-vdW-DF2": {"apart": {"HCOOH*": "O to 1 Ru", "H*": "H to 3 Ru", "COOH*": "O to 1 Ru; C to 1 Ru"}, "along_the_path": {"before": {"eV_against_the_top_on_the_structures_mesh": -0.04, "parting_C2–H3_Å": 1.16, "bonded": "O to 1 Ru (×2); C to 3 Ru; H to 1 Ru"}, "top": {"eV_against_the_top_on_the_structures_mesh": 0.0, "parting_C2–H3_Å": 1.38, "bonded": "O to 1 Ru (×2); C to 3 Ru; H to 1 Ru"}, "after": {"eV_against_the_top_on_the_structures_mesh": -0.75, "parting_C2–H3_Å": 2.94, "bonded": "O to 1 Ru (×2); C to 3 Ru; H to 3 Ru"}}, "at_the_top": {"bonds_to_the_slab_Å": {"O1–Ru(s)": [2.19], "C2–Ru(s)": [2.07, 2.35, 2.48], "H3–Ru(s)": [1.75], "O4–Ru(s)": [2.34]}, "own_bonds_Å": {"O1–C2": 1.29, "C2–H3": 1.38, "C2–O4": 1.44, "O4–H5": 0.98}, "bader_charge_e": -0.64, "bader_charges_e": {"O1": -1.11, "C2": 0.95, "H3": -0.02, "O4": -1.01, "H5": 0.56}, "work_function_eV": {"the_layer_alone": 3.84, "with_it": 3.75}, "wavenumbers_cm-1": "448i 107 145 198 236 322 521 574 697 710 827 1141 1319 1681 3506", "to_the_nearest_spectators_Å": ["O1–H(l) 2.27", "H5–H(l) 2.60", "O1–H(l) 2.98"], "structure_Å": "O1 0.00 0.00 2.03; C2 1.05 0.60 1.58; H3 2.24 -0.07 1.76; O4 1.25 1.90 2.16; H5 0.44 2.05 2.71; Ru(s) -0.50 0.00 -0.10; Ru(s) 2.28 0.01 0.02; Ru(s) 0.89 2.41 -0.10; H(l) -1.27 -1.83 2.50; H(l) -1.15 4.09 2.52; H(l) -2.89 -0.51 2.54"}}, "notes": ["Some of the clean face's values are from a cell of another width."], "doubts": ["The barrier to getting through the layer from the gas has no estimate here, and may be what limits this step."], "run_times": ["a search for a fragment's layers with the learned potential PET-MAD (217 atoms): 6,153 s on 16 vCPUs (AMD EPYC).", "anneals by molecular dynamics, and relaxations with a learned potential, and not DFT (139 atoms): 61 s on one shared H100.", "relaxations with a learned potential, and not DFT (139 atoms): 2 s on one shared H100.", "rev-vdW-DF2 relaxation of a slab in our DFT code, 4 runs (139 atoms): 289 to 749 s each on 16 vCPUs (AMD EPYC).", "rev-vdW-DF2 single point on a slab in our DFT code, with a search for lower electronic states, 4 runs (139 to 144 atoms): 71 to 2,542 s each on 16 vCPUs (AMD EPYC, Intel Xeon).", "a search for a fragment's poses with the learned potential PET-MAD (105 atoms): 618 s on 16 vCPUs (AMD EPYC).", "a search for a step's saddles with the learned potential PET-MAD, 2 runs (105 to 144 atoms): 1,559 to 2,713 s each on 16 vCPUs (Intel Xeon).", "a search for a fragment's poses among spectators with the learned potential PET-MAD (144 atoms): 817 s on 16 vCPUs (Intel Xeon).", "rev-vdW-DF2 search for a saddle and its ends in our DFT code, with the learned potential PET-MAD choosing the steps (144 atoms): 1,292 s on 16 vCPUs (AMD EPYC).", "r²SCAN+rVV10 single point on a slab in our DFT code, with a search for lower electronic states, 2 runs (139 to 144 atoms): 377 to 512 s each on 16 vCPUs (AMD EPYC).", "optB88-vdW single point on a slab in our DFT code, with a search for lower electronic states, 2 runs (139 to 144 atoms): 137 to 144 s each on 16 vCPUs (AMD EPYC, Intel Xeon).", "RPBE single point on a slab in our DFT code, with a search for lower electronic states, 2 runs (139 to 144 atoms): 64 to 106 s each on 16 vCPUs (AMD EPYC).", "rev-vdW-DF2 force constants of an adsorbate by finite differences in our DFT code (144 atoms): 3,174 s on 16 vCPUs (Intel Xeon)."]}